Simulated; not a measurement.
{"guest": "Sc", "face": "CoSi(100)", "about": "Sc in place of Si, from the face inwards. That bears on whether it gathers at the face of a growing film of CoSi, or is buried in it. The face was cut from the crystal with a = 4.42 Å, with Co and Si outermost. In r²SCAN+rVV10 a thinner clean slab has a lower magnetic state, which isn't used.", "method": "Plane-wave PAW DFT in VASP 6.6.1, with its usual datasets at 450 eV. rev-vdW-DF2 made the structures, from the proposals of the learned potential PET-MAD. RPBE, BEEF-vdW and r²SCAN+rVV10 are single points on those, with all lengths scaled to each one's own lattice. The face is an ideal one, in a small cell with no other defect, and energies are electronic unless they say otherwise. The slab is Co40Si40, 9.7 Å thick with its lowest 24 atoms held, in a cell of 0.78 nm² by 23.3 Å. Its k-mesh is 3×3 for structures and 4×4 shifted for energies, which are extrapolated from a Gaussian smearing of 0.2 eV, and have a dipole correction. The slab's runs have no spin, and each state was tested for a magnet from one start in rev-vdW-DF2. Against rev-vdW-DF2's, lengths are +0.9% in RPBE, +0.3% in BEEF-vdW, -0.9% in r²SCAN+rVV10. The guest is counted from solid Sc, and the atom that it replaces from solid Si, which needn't be in equilibrium with this compound.", "search": "One Si atom was replaced in each of 4 of its planes. At each site, PET-MAD relaxed 32 starts up to 1.5 Å off the site, and DFT the lowest one or two that stayed within 2.4 Å of it and left the other atoms on theirs. Any structure in which whole planes of the film had slid was set aside, even if lower, since these values are for the unfaulted film. The guest may be lower between the atoms, on top of the face, or where a neighbour has filled the site, none of which is sought here, and nor is any barrier.", "known_errors": ["Our check against measurements, mostly quoted ones, had only lone atoms in pure metals, with no halogen and only two on a lattice site. It added the interstitials' zero-point energies. For the deepest H's energy against the enthalpy of solution in the bulk, in 14 cases (H), rev-vdW-DF2 was off by a mean 0.11 eV (24% of their mean size), and by 21% in the changes between them, which met our mark. The first figure is 42% in RPBE, 52% in BEEF-vdW and 23% in r²SCAN+rVV10. For the face's state against the deepest, beside the enthalpy of segregation, in 15 cases (C, S, Si and H), rev-vdW-DF2 was off by a mean 0.29 eV (23% of their mean size), and by 56% in the changes between them, which missed our mark. The first figure is 25% in RPBE, 25% in BEEF-vdW and 30% in r²SCAN+rVV10. Those on a lattice site were off by 0.70 eV (50%) and 0.75 eV (79%), against measurements that we had marked beforehand as weak.", "In random samples, the differences between a case's states and tops moved by a mean 0.01 eV (1% of their mean size) and at most 0.10 eV, in 174 cases, with two more k-points each way in rev-vdW-DF2. Lone atoms' formation energies then moved by a mean 0.01 eV (1% of their mean size) and at most 0.14 eV, in 171 cases. The Bader charges' grid wasn't tested.", "Our DFT code, a second code with its own datasets, differed on the energies between states and tops by a mean 0.02 eV (1% of their mean size) and at most 0.14 eV, in 122 cases, and in r²SCAN+rVV10 by a mean 0.02 eV (1% of their mean size) and at most 0.15 eV, in 122 cases. It didn't repeat the formation energies.", "On lattice sites, a larger slab moved those differences in rev-vdW-DF2 by a mean 0.11 eV (13% of their mean size) and at most 0.53 eV, in 18 cases, and the formation energies by a mean 0.09 eV (5% of their mean size) and at most 0.59 eV, in 20 cases.", "Between the atoms, a larger slab moved those differences in rev-vdW-DF2 by a mean 0.08 eV (4% of their mean size) and at most 0.37 eV, in 9 cases, and the formation energies by a mean 0.05 eV (4% of their mean size) and at most 0.20 eV, in 9 cases.", "With three times the starts, on the same potential, 1 of 119 states and 1 of 15 tops were new or over 0.05 eV lower."], "sites": [{"site_under_the_outermost_atoms_Å": 0.0, "the_guest_lies": "in the site", "formation_energy_eV": {"rev-vdW-DF2": -0.3, "RPBE": -0.15, "BEEF-vdW": -0.26, "r²SCAN+rVV10": -0.21, "range": "0.15 eV, 65% of their mean size", "signs": "agree"}, "energy_over_that_at_4.4_Å_eV": {"rev-vdW-DF2": -1.07, "RPBE": -1.1, "BEEF-vdW": -1.1, "r²SCAN+rVV10": -1.31, "range": "0.24 eV, 21% of their mean size", "signs": "agree"}, "in_rev-vdW-DF2": {"move_off_the_site_Å": 0.49, "height_over_the_clean_face's_outermost_atoms_Å": 0.48, "nearest_neighbours_Å": {"Co": [2.55, 2.56, 2.61, 2.62, 2.77], "Si": [2.77, 2.84, 2.98]}, "bader_charge_e": 1.31, "largest_move_of_a_film_atom_Å": 0.13, "it_and_its_neighbours_Å": "Sc 0.00 0.00 0.48; Co -0.93 -2.30 -0.11; Co -0.93 2.31 -0.08; Co 2.22 0.01 -0.89; Co -2.25 -0.03 -0.85; Si 1.32 2.17 -0.63; Co 0.02 -0.95 -2.13; Si 1.30 -2.26 -0.64; Si -0.82 1.27 -2.09"}}, {"site_under_the_outermost_atoms_Å": 0.6, "the_guest_lies": "in the site", "formation_energy_eV": {"rev-vdW-DF2": -0.1, "RPBE": 0.08, "BEEF-vdW": -0.05, "r²SCAN+rVV10": 0.06, "range": "0.18 eV, of values near zero", "signs": "differ"}, "energy_over_that_at_4.4_Å_eV": {"rev-vdW-DF2": -0.87, "RPBE": -0.88, "BEEF-vdW": -0.89, "r²SCAN+rVV10": -1.04, "range": "0.17 eV, 18% of their mean size", "signs": "agree"}, "in_rev-vdW-DF2": {"move_off_the_site_Å": 0.42, "height_over_the_clean_face's_outermost_atoms_Å": -0.23, "nearest_neighbours_Å": {"Co": [2.37, 2.38, 2.51, 2.55, 2.72], "Si": [2.72, 2.75]}, "bader_charge_e": 1.32, "largest_move_of_a_film_atom_Å": 0.23, "it_and_its_neighbours_Å": "Sc 0.00 0.00 -0.23; Co 2.36 0.06 0.00; Co -2.37 0.02 0.00; Co 0.80 -2.29 -0.88; Co 0.80 2.33 -0.86; Co -1.40 1.34 -2.14; Si -1.51 -2.25 0.04; Si -1.51 2.28 0.03"}}, {"site_under_the_outermost_atoms_Å": 3.0, "the_guest_lies": "in the site", "formation_energy_eV": {"rev-vdW-DF2": 0.69, "RPBE": 0.87, "BEEF-vdW": 0.77, "r²SCAN+rVV10": 0.99, "range": "0.30 eV, 36% of their mean size", "signs": "agree"}, "energy_over_that_at_4.4_Å_eV": {"rev-vdW-DF2": -0.08, "RPBE": -0.09, "BEEF-vdW": -0.07, "r²SCAN+rVV10": -0.11, "range": "0.04 eV, of values near zero", "signs": "agree"}, "in_rev-vdW-DF2": {"move_off_the_site_Å": 0.11, "height_over_the_clean_face's_outermost_atoms_Å": -2.88, "nearest_neighbours_Å": {"Co": [2.44, 2.47, 2.48, 2.49, 2.51, 2.51, 2.59], "Si": [2.7, 2.73, 2.78, 2.79, 2.8, 2.82]}, "bader_charge_e": 1.3, "largest_move_of_a_film_atom_Å": 0.29, "it_and_its_neighbours_Å": "Sc 0.00 0.00 -2.88; Co -2.30 0.02 -2.04; Co -0.09 1.01 -0.62; Co -0.95 2.29 -2.98; Co 2.37 0.00 -2.13; Co -0.93 -2.32 -3.04; Co 1.41 -1.40 -4.41; Co 0.05 0.90 -5.30; Si 1.41 -2.21 -2.20; Si 1.34 2.25 -2.11; Si -2.20 0.86 -4.34; Si 2.20 0.82 -4.38; Si -0.80 -1.38 -5.18; Si -0.92 -1.29 -0.54"}}, {"site_under_the_outermost_atoms_Å": 4.4, "the_guest_lies": "in the site", "formation_energy_eV": {"rev-vdW-DF2": 0.77, "RPBE": 0.95, "BEEF-vdW": 0.84, "r²SCAN+rVV10": 1.1, "range": "0.33 eV, 36% of their mean size", "signs": "agree"}, "in_rev-vdW-DF2": {"move_off_the_site_Å": 0.07, "height_over_the_clean_face's_outermost_atoms_Å": -4.33, "nearest_neighbours_Å": {"Co": [2.46, 2.47, 2.48, 2.48, 2.49, 2.5, 2.5], "Si": [2.73, 2.74, 2.75, 2.75, 2.75, 2.77]}, "bader_charge_e": 1.29, "largest_move_of_a_film_atom_Å": 0.23, "it_and_its_neighbours_Å": "Sc 0.00 0.00 -4.33; Co 1.41 1.42 -2.90; Co -0.95 -2.28 -4.33; Co -2.29 0.02 -5.28; Co 0.03 -0.95 -6.63; Co 0.07 -0.87 -2.00; Co -0.91 2.33 -4.31; Co 2.33 0.04 -5.26; Si 1.39 2.20 -5.15; Si -2.21 -0.86 -2.96; Si 1.35 -2.23 -5.20; Si -0.81 1.41 -2.11; Si 2.21 -0.81 -2.91; Si -0.86 1.35 -6.59"}}], "doubts": ["Some of these results are doubtful; see the notes after them."], "notes_on_the_results": {"doubts": ["The clean slab may be a magnet, as its test with spin gave no usable energy."]}, "run_times": ["rev-vdW-DF2 single points on a crystal at several volumes in VASP, 3 runs (2 to 8 atoms): 395 to 525 s each on 16 vCPUs (AMD EPYC).", "RPBE single points on a crystal at several volumes in VASP, 3 runs (2 to 8 atoms): 23 to 93 s each on 16 vCPUs (AMD EPYC).", "BEEF-vdW single points on a crystal at several volumes in VASP, 3 runs (2 to 8 atoms): 395 to 598 s each on 16 vCPUs (AMD EPYC).", "r²SCAN+rVV10 single points on a crystal at several volumes in VASP, 3 runs (2 to 8 atoms): 231 to 367 s each on 16 vCPUs (AMD EPYC).", "a search with the learned potential PET-MAD, 5 runs (80 atoms): 56 to 114 s each on 16 vCPUs (AMD EPYC, Intel Xeon).", "rev-vdW-DF2 relaxation of a slab in VASP, with the learned potential PET-MAD choosing the steps, 6 runs (80 atoms): 914 to 1,930 s each on 16 vCPUs (AMD EPYC).", "rev-vdW-DF2 single point on a slab in VASP, with Bader's charges by critic2, 5 runs (80 atoms): 505 to 1,594 s each on 16 vCPUs (AMD EPYC).", "RPBE, BEEF-vdW and r²SCAN+rVV10 single points on a slab in VASP, 5 runs (80 atoms): 2,099 to 3,697 s each on 16 vCPUs (AMD EPYC, Intel Xeon).", "rev-vdW-DF2 test for spin in VASP, 5 runs (80 atoms): 2,463 to 8,970 s each on 16 vCPUs (AMD EPYC, Intel Xeon)."]}